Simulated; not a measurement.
{"material": "amorphous Hf₀.₇Nb₀.₃O₂.₁₅ on monolayer WS₂", "family": "amorphous insulators on monolayer channels", "design": {"channel": "WS2", "host": "Hf", "guest": "Nb", "share": 0.3, "nitrogen": 0}, "what": "one cell of amorphous Hf₀.₇Nb₀.₃O₂.₁₅", "formula": "Hf23Nb10O71", "method": "Quenched from the melt with the learned potential PET-MAD, which also gave the vibrations, and relaxed with its cell in r²SCAN (our DFT code). The gap with vibrations is from one snapshot, so its difference from the gap at rest is noisy. A gap is at Γ. It passes over one filled level for every 20 anions, and up to as many empty ones that are spread over fewer than ten atoms. The optical permittivity is from r²SCAN in VASP.", "check_against_measurements": {"summary": "This method failed its check, against 20 barriers for holes by photoemission on MoS₂ and WS₂ of one or more layers. A change of insulator was 1.31 eV off (root mean square), where 0.5 was allowed and predicting no change gives 1.28. The values were 1.0 eV off, and the worst, one each of TiO₂ and ZnO, 2.5 eV. Three changes of channel on silica were 0.95 eV off, against 0.57. Six conduction edges by internal photoemission were from 0.4 eV too low to 1.4 eV too high. These figures are from before hydrogen was tethered to the anions in the melt. The channel's gap, which the barrier for electrons subtracts, is unchecked, as are the density, the permittivity and the bonds.", "properties": {}}, "caveats": ["By our own rule, a cell is partly crystallised if its cations' strongest Bragg peak is over half a perfect crystal's. Glassy ones have 0.15 to 0.4 of it, and some lie between.", "The hybrid's gaps of these glasses can miss those of real films by about 2 eV either way. Silica's is 9.9 eV against a measured 8.9 (Afanas'ev and Stesmans, 2000)."], "quench_ps": 13.8, "partly_crystallised": false, "density_g_cm3": 6.943, "optical_permittivity_zz": 4.07, "gap_ev": {"r2scan": 4.129, "hse06": 5.226, "dielectric_dependent_pbe0": 5.956, "dielectric_dependent_pbe0_with_vibrations": 5.572}, "cations": {"Hf": {"anions_around": 6.13, "median_bond_angstrom": 2.101}, "Nb": {"anions_around": 5.8, "median_bond_angstrom": 1.979}}, "largest_force_left_ev_angstrom": 0.33, "structure_from_learned_potential": {"lattice_angstrom": [[11.339, 0.0, 0.0], [0.0, 11.339, 0.0], [0.0, 0.0, 11.339]], "sites_fractional": [["O", 0.8783, 0.7894, 0.8195], ["O", 0.4039, 0.8983, 0.8643], ["Hf", 0.7904, 0.9434, 0.8417], ["O", 0.9491, 0.405, 0.1463], ["Hf", 0.5827, 0.8538, 0.5957], ["O", 0.8584, 0.5072, 0.3204], ["O", 0.3157, 0.4141, 0.6878], ["O", 0.0701, 0.7318, 0.1353], ["O", 0.0665, 0.1944, 0.756], ["O", 0.324, 0.7569, 0.0137], ["O", 0.9666, 0.1266, 0.15], ["O", 0.6626, 0.0888, 0.3508], ["Hf", 0.5331, 0.6672, 0.2591], ["O", 0.3574, 0.6068, 0.2294], ["O", 0.1261, 0.8648, 0.7054], ["Hf", 0.6592, 0.5484, 0.6956], ["Hf", 0.8177, 0.473, 0.9093], ["O", 0.5307, 0.6781, 0.0695], ["Nb", 0.6163, 0.4675, 0.4301], ["O", 0.9195, 0.2472, 0.3328], ["Hf", 0.5526, 0.4922, 0.0273], ["O", 0.1413, 0.3014, 0.3207], ["Hf", 0.0747, 0.0325, 0.6441], ["Hf", 0.2334, 0.2577, 0.7505], ["O", 0.5337, 0.3063, 0.0281], ["Nb", 0.2969, 0.8429, 0.4059], ["O", 0.4656, 0.7933, 0.3773], ["O", 0.3397, 0.1889, 0.8846], ["O", 0.252, 0.4531, 0.4857], ["O", 0.986, 0.1223, 0.5149], ["O", 0.2089, 0.9699, 0.489], ["O", 0.9259, 0.0266, 0.7518], ["O", 0.9572, 0.5731, 0.9856], ["Hf", 0.5625, 0.9558, 0.3086], ["O", 0.4714, 0.928, 0.1334], ["O", 0.8055, 0.1036, 0.915], ["Nb", 0.7754, 0.87, 0.1263], ["Hf", 0.3372, 0.0936, 0.5273], ["O", 0.5929, 0.4979, 0.2199], ["O", 0.5491, 0.4271, 0.5945], ["O", 0.8522, 0.9327, 0.2725], ["Hf", 0.81, 0.1163, 0.2613], ["Hf", 0.981, 0.7582, 0.6775], ["O", 0.2512, 0.0653, 0.7082], ["Hf", 0.3373, 0.3187, 0.0199], ["O", 0.185, 0.5685, 0.0144], ["O", 0.6803, 0.9277, 0.7098], ["Hf", 0.8567, 0.8351, 0.4331], ["O", 0.6383, 0.6279, 0.3961], ["O", 0.6997, 0.0304, 0.1283], ["O", 0.6438, 0.8082, 0.2248], ["O", 0.2669, 0.7132, 0.4967], ["Nb", 0.0918, 0.493, 0.8817], ["Hf", 0.2173, 0.574, 0.6201], ["O", 0.4468, 0.4647, 0.4054], ["O", 0.122, 0.8627, 0.9485], ["O", 0.7528, 0.2424, 0.1481], ["O", 0.138, 0.5475, 0.2471], ["O", 0.7475, 0.4923, 0.5438], ["Nb", 0.8978, 0.2101, 0.8084], ["O", 0.7564, 0.3064, 0.9019], ["O", 0.19, 0.2217, 0.5569], ["O", 0.5671, 0.0857, 0.8883], ["Nb", 0.395, 0.3623, 0.5483], ["Hf", 0.4297, 0.0659, 0.7879], ["O", 0.9677, 0.8945, 0.552], ["O", 0.4107, 0.2115, 0.6597], ["O", 0.6783, 0.8814, 0.4507], ["O", 0.9407, 0.6989, 0.3573], ["O", 0.8241, 0.5568, 0.7558], ["Hf", 0.9037, 0.562, 0.4873], ["O", 0.9846, 0.4028, 0.5196], ["Hf", 0.6648, 0.1842, 0.9974], ["Hf", 0.2374, 0.803, 0.8341], ["O", 0.0508, 0.631, 0.5745], ["Hf", 0.281, 0.4517, 0.3053], ["O", 0.2057, 0.369, 0.8952], ["Hf", 0.7645, 0.4028, 0.2125], ["O", 0.6574, 0.8579, 0.9719], ["O", 0.6828, 0.3396, 0.3607], ["O", 0.1064, 0.4724, 0.7224], ["Nb", 0.231, 0.6764, 0.1292], ["O", 0.8495, 0.7189, 0.124], ["O", 0.35, 0.3499, 0.1912], ["Nb", 0.0414, 0.2653, 0.1778], ["O", 0.8268, 0.2492, 0.6818], ["O", 0.4523, 0.975, 0.6215], ["O", 0.6272, 0.5098, 0.8655], ["O", 0.3888, 0.2406, 0.438], ["O", 0.3909, 0.478, 0.9805], ["O", 0.1694, 0.257, 0.0828], ["O", 0.8838, 0.9098, 0.0062], ["Hf", 0.9861, 0.761, 0.9704], ["O", 0.4091, 0.001, 0.3864], ["O", 0.2984, 0.6677, 0.7405], ["Hf", 0.9686, 0.5936, 0.199], ["O", 0.578, 0.6944, 0.6616], ["O", 0.08, 0.6745, 0.8267], ["O", 0.741, 0.4969, 0.0654], ["Nb", 0.4913, 0.8352, 0.0073], ["O", 0.2409, 0.8122, 0.2604], ["O", 0.9672, 0.3706, 0.8811], ["Nb", 0.0442, 0.2655, 0.4623], ["O", 0.8345, 0.7132, 0.5657]]}, "structure_after_r2scan": {"lattice_angstrom": [[11.405, -0.068, -0.342], [-0.068, 10.969, 0.271], [-0.342, 0.271, 11.813]], "sites_fractional": [["O", 0.8876, 0.7865, 0.827], ["O", 0.3938, 0.8919, 0.8922], ["Hf", 0.7888, 0.9339, 0.846], ["O", 0.9379, 0.4323, 0.158], ["Hf", 0.5831, 0.8819, 0.5863], ["O", 0.8527, 0.5049, 0.3281], ["O", 0.3319, 0.4311, 0.6915], ["O", 0.0607, 0.7325, 0.1325], ["O", 0.0748, 0.1983, 0.7588], ["O", 0.3708, 0.777, 0.1039], ["O", 0.9569, 0.1553, 0.1304], ["O", 0.661, 0.0896, 0.3208], ["Hf", 0.5137, 0.6644, 0.2058], ["O", 0.3516, 0.583, 0.228], ["O", 0.0844, 0.866, 0.7126], ["Hf", 0.6716, 0.5674, 0.6661], ["Hf", 0.8216, 0.4857, 0.8946], ["O", 0.5412, 0.6953, 0.028], ["Nb", 0.6088, 0.458, 0.4257], ["O", 0.9297, 0.2313, 0.3282], ["Hf", 0.559, 0.5159, 0.986], ["O", 0.1433, 0.2891, 0.323], ["Hf", 0.0511, 0.0403, 0.6567], ["Hf", 0.2281, 0.2921, 0.7724], ["O", 0.5338, 0.3125, 0.997], ["Nb", 0.3104, 0.8118, 0.4035], ["O", 0.4558, 0.7834, 0.3286], ["O", 0.3229, 0.1906, 0.9007], ["O", 0.2496, 0.4227, 0.4923], ["O", 0.9518, 0.1315, 0.5325], ["O", 0.234, 0.929, 0.4861], ["O", 0.924, 0.0384, 0.772], ["O", 0.9604, 0.5793, 0.9667], ["Hf", 0.5558, 0.9494, 0.3071], ["O", 0.4779, 0.9859, 0.141], ["O", 0.7732, 0.1054, 0.8872], ["Nb", 0.7855, 0.8644, 0.1203], ["Hf", 0.3349, 0.0608, 0.5573], ["O", 0.5824, 0.5036, 0.1656], ["O", 0.5478, 0.4324, 0.5947], ["O", 0.8499, 0.9303, 0.2717], ["Hf", 0.8073, 0.1201, 0.2453], ["Hf", 0.9543, 0.7377, 0.6794], ["O", 0.2546, 0.0037, 0.7262], ["Hf", 0.3495, 0.324, 0.0366], ["O", 0.1851, 0.5958, 0.0122], ["O", 0.7043, 0.9178, 0.6998], ["Hf", 0.8494, 0.834, 0.4319], ["O", 0.6178, 0.6084, 0.3548], ["O", 0.7319, 0.0428, 0.105], ["O", 0.6256, 0.825, 0.1929], ["O", 0.287, 0.6684, 0.484], ["Nb", 0.0977, 0.5035, 0.8876], ["Hf", 0.2171, 0.569, 0.618], ["O", 0.4406, 0.434, 0.4074], ["O", 0.1673, 0.8392, 0.9533], ["O", 0.7394, 0.2654, 0.1445], ["O", 0.1436, 0.544, 0.2525], ["O", 0.7451, 0.4769, 0.5351], ["Nb", 0.8967, 0.2167, 0.8156], ["O", 0.7704, 0.3115, 0.9068], ["O", 0.1706, 0.1598, 0.5503], ["O", 0.5445, 0.0589, 0.9336], ["Nb", 0.3942, 0.3537, 0.562], ["Hf", 0.4105, 0.0676, 0.8154], ["O", 0.9421, 0.895, 0.5584], ["O", 0.3688, 0.21, 0.686], ["O", 0.6759, 0.878, 0.4425], ["O", 0.9519, 0.6979, 0.3761], ["O", 0.8417, 0.5722, 0.7368], ["Hf", 0.9035, 0.5459, 0.4878], ["O", 0.0023, 0.3935, 0.5123], ["Hf", 0.6689, 0.1899, 0.9971], ["Hf", 0.2331, 0.8243, 0.8026], ["O", 0.0463, 0.6255, 0.584], ["Hf", 0.2826, 0.4238, 0.3091], ["O", 0.2237, 0.3886, 0.911], ["Hf", 0.7486, 0.4326, 0.1982], ["O", 0.6758, 0.8667, 0.9756], ["O", 0.67, 0.3486, 0.3386], ["O", 0.1226, 0.457, 0.7343], ["Nb", 0.2335, 0.6861, 0.1409], ["O", 0.8318, 0.7041, 0.156], ["O", 0.3595, 0.3255, 0.2042], ["Nb", 0.0357, 0.2888, 0.1794], ["O", 0.8329, 0.2741, 0.6915], ["O", 0.4713, 0.9942, 0.6669], ["O", 0.6394, 0.525, 0.8285], ["O", 0.3947, 0.2115, 0.4767], ["O", 0.3929, 0.4925, 0.0076], ["O", 0.16, 0.3059, 0.0924], ["O", 0.9006, 0.8946, 0.0121], ["Hf", 0.0135, 0.7598, 0.963], ["O", 0.4508, 0.9582, 0.4509], ["O", 0.2899, 0.6892, 0.7176], ["Hf", 0.9769, 0.6071, 0.2313], ["O", 0.5721, 0.7084, 0.6246], ["O", 0.0849, 0.6697, 0.8159], ["O", 0.7389, 0.5068, 0.0346], ["Nb", 0.506, 0.8829, 0.0246], ["O", 0.2195, 0.7996, 0.2727], ["O", 0.9746, 0.3754, 0.8829], ["Nb", 0.0417, 0.2472, 0.4588], ["O", 0.8177, 0.6963, 0.5526]]}, "run_times": ["r²SCAN and HSE06 on the channel in our DFT code, 2 runs (3 to 12 atoms): 22 to 28 s each on 16 vCPUs (AMD EPYC, Intel Xeon).", "melt, quench and vibrations of the glass with PET-MAD, 6 runs (104 atoms): 2,087 to 2,902 s each on 4 vCPUs (AMD EPYC).", "r²SCAN relaxation of the glass in our DFT code, 6 runs (104 atoms): 132 to 905 s each on 16 vCPUs (AMD EPYC, Intel Xeon).", "levels of the glass in our DFT code, once with HSE06 and twice with dielectric-dependent PBE0, 6 runs (104 atoms): 396 to 592 s each on 16 vCPUs (AMD EPYC, Intel Xeon).", "melt and quench of the film with PET-MAD, 16 runs (119 atoms): 1,606 to 1,951 s each on 4 vCPUs (AMD EPYC).", "relaxation of the sheet on the film with PET-MAD and D3, 16 runs (155 atoms): 489 to 597 s each on 4 vCPUs (AMD EPYC).", "r²SCAN+rVV10 relaxation of the stack in our DFT code, 16 runs (155 atoms): 74 to 277 s each on 16 vCPUs (AMD EPYC, Intel Xeon)."]}